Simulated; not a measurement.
{"formula": "GdVO4", "space_group": "I4_1/amd", "property": "orbital make-up of the electronic states", "method": {"name": "r²SCAN, with Löwdin's projections of the states", "program": "our DFT code", "known_error": "In our tests on 61 crystals, our DFT code and VASP agreed within 0.05 eV on a centre and 1 point on a share nine times in ten, but another choice of orbitals often changes a share by 10 to 60% of itself, and typically moves a centre by 0.1 eV, or by 0.3 for an early metal's d and 0.7 for a metal's p."}, "notes": ["Our DFT code projects the states on free atoms' orbitals, made orthogonal by Löwdin's method, and our own script averages over energy, so counts and shares are approximate.", "A shell's centre is the mean energy of the middle 80% of its filled states, over all its element's atoms, and its marks are the means around their 10% and 90% points. Its count includes its share of the bonds, so a formally empty shell has one too.", "What a shell has below the lowest energy that is counted, as in the 2s bands of N, O and F, is left out, so its count can be short.", "r²SCAN puts Gd's filled 4f states about 3 eV too high, and its empty ones too low.", "Energies are from the valence-band top, and states are counted down to −12 eV. A shell may have gaps between its marks, so its centre is a mean and needn't be a level. Weight in a distant band can pull a mark far out, and the centre too.", "The shares of the highest filled and the lowest empty state are means over any states that are degenerate with them. Those within 0.3 eV can differ, since a flatter band nearby can outweigh that state.", "The rest of the states lies in shells that aren't named, such as most elements' outer s, or in no orbital, as between the atoms. Most metals' empty p shells aren't projected on, so their neighbours' counts and shares take in part of that weight.", "The d shell of Gd is wide enough to take in part of the neighbours' states, so its weight in the filled states can be too high.", "These states are calculated without spin–orbit coupling, which would split Gd 4f.", "The remaining notes are on the crystal's structure and ground state.", "In a wide-gap oxide of Ti, V, Nb, Ta, Mo or W, the gap in r²SCAN is typically 0 to 15% below the measured edge of absorption, by our tests.", "r²SCAN can choose the wrong magnetic order, or give one to a crystal that really has none."], "structure": {"origin_choice": 2, "cell": {"a": 7.215, "c": 6.34}, "sites": [["Gd", "4a", 0, 0.75, 0.125], ["V", "4b", 0, 0.25, 0.375], ["O", "16h", 0, 0.0677, 0.2032]], "relaxed_in": "r²SCAN", "starting_structure": "a measured one from the Crystallography Open Database"}, "values": {"filled_shells": {"Gd 5d": {"electrons_per_atom": 1.1, "centre_eV": -2.5, "lower_mark_eV": -3.7, "upper_mark_eV": -0.9}, "Gd 4f": {"electrons_per_atom": 7.1, "centre_eV": -1.9, "lower_mark_eV": -2.4, "upper_mark_eV": -1.3}, "V 3d": {"electrons_per_atom": 2.9, "centre_eV": -2.95, "lower_mark_eV": -3.7, "upper_mark_eV": -1.8}, "O 2p": {"electrons_per_atom": 4.8, "centre_eV": -1.88, "lower_mark_eV": -3.5, "upper_mark_eV": -0.4}}, "shares_within_0.3_eV_of_the_valence_band_top_percent": {"O 2p": 95, "Gd 4f": 3, "Gd 5d": 1, "the rest": 1}, "shares_within_0.3_eV_of_the_conduction_band_bottom_percent": {"V 3d": 68, "Gd 5d": 18, "O 2p": 12, "Gd 4f": 1, "the rest": 1}, "shares_of_the_highest_filled_state_percent": {"O 2p": 99, "the rest": 1}, "shares_of_the_lowest_empty_state_percent": {"V 3d": 70, "Gd 5d": 22, "O 2p": 8, "the rest": 1}}, "ground_state": {"method": "r²SCAN", "program": "our DFT code", "energy_above_hull_meV_per_atom": 0, "magnetic_order": "antiferromagnetic"}, "run_times": {"this_property": ["Our DFT code, r²SCAN single point with density of states (12 atoms, 6×6×6 k-mesh, 12×12×12 k-mesh for the density of states, spin-polarised): 78 s on 16 vCPUs (AMD EPYC)."]}}